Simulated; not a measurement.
{"formula": "InSiTe3", "space_group": "C2/m", "property": "point defect", "of": {"defect": "O on Te's site", "site": ["Te", "8j", 0.2449, 0.1696, 0.7413]}, "method": {"name": "HSE06 supercell at one k-point, with the atoms held where r²SCAN+rVV10 left them after a search in PBEsol, and corrected for its size", "program": "VASP 6.6.1, with our DFT code for the band gap and the permittivities, and pydefect 0.10.1 for the correction"}, "notes": ["Charges from +2 to −2 were calculated, in a supercell of 50 atoms whose images lie 11.9 Å apart. There, at one mean-value k-point, away from Γ, VASP relaxed 20 defect structures with PBEsol, and then, with r²SCAN+rVV10, the best at each charge that the defect held. A relaxation stops, often at its first step in the second functional, once it is predicted to gain under 4 meV more in the first or 8 meV in the second, and that gain is counted. One that runs out of steps may have up to 50 meV left. The size correction (after Kumagai and Oba) uses a static permittivity of 8 to 20 by axis. Of two sites it is on the one that is lowest at a charge of 0, by 0.02 eV in PBEsol. Its other charges were started only there, and on another site its levels may differ.", "The remaining notes are on the crystal's structure and ground state.", "Without spin–orbit coupling, a narrow gap in r²SCAN+rVV10 of a compound of Sb, Te, Hg or Tl can be too wide as well as too narrow.", "With spin–orbit coupling a gap in r²SCAN+rVV10 is usually too narrow, so it needn't be nearer the real one than the gap without."], "caution": "Some of these results are doubtful; see the notes after them.", "values": {"host_band_gap_eV": 1.1, "stable_charges": [2, 0], "transition_levels": [{"charges": "+2/0", "above_valence_band_eV": 0.65, "below_conduction_band_eV": 0.45}]}, "structure": {"cell": {"a": 7.067, "b": 12.245, "c": 7.675, "beta": 107.58}, "sites": [["In", "4g", 0, 0.1669, 0], ["Si", "4i", 0.4477, 0, 0.8418], ["Te", "4i", 0.2461, 0, 0.2591], ["Te", "8j", 0.2449, 0.1696, 0.7413]], "relaxed_in": "r²SCAN+rVV10", "starting_structure": "a calculated one from the Alexandria database"}, "ground_state": {"method": "r²SCAN+rVV10", "program": "our DFT code", "energy_above_hull_meV_per_atom": 0, "magnetic_order": "none"}, "notes_on_the_results": {"notes": ["VASP then ran HSE06 on two of the defect's structures and on the perfect cell, with the atoms held. Those are the states that were stable in r²SCAN or might become so, and the hybrid hasn't tested any other charge. The valence-band top is the perfect cell's highest level, moved by r²SCAN's step from its k-point to the true top, and the gap of 1.1 eV is HSE06's by our DFT code. These values leave out spin–orbit coupling, which narrows the ground state's gap by 0.14 eV.", "As the Fermi level rises through the gap, the defect's charge goes from +2 to 0. (+2/0) lies 0.65 eV above the valence-band top and 0.45 eV below the conduction-band bottom. It takes more than one electron at once (negative U), and there the charge +1 lies 0.34 eV higher by a hydrogen-like estimate. No negative state was found to be stable in the gap.", "Counting from the valence-band top, the study from r²SCAN+rVV10's energies, in the same gap, has (+2/0) at 0.48 eV.", "At a charge of 0, it has 1 Si at 1.62 Å and 1 In at 2.24 Å, where Te had 1 Si at 2.51 Å and 2 In at 3.00 Å (of which 1 In is now 3.35 Å away), and lies 0.9 Å off the site. At a charge of +2, it has 2 Si at 1.67 Å, where Te had 1 Si at 2.51 Å and 2 In at 3.00 Å (of which 2 In are now 3.84 to 3.87 Å away), and lies 2.2 Å off the site, and one Si atom has moved 0.8 Å away from the defect's site.", "At a charge of +2 it has moved so far that it is really an interstitial beside a vacancy. An electron that might trap itself beside it wasn't sought. Only the nearest neighbours are listed, so longer bonds may be left out."], "on_the_method": {"known_error": "This sort of defect wasn't checked systematically, but donors' levels deeper than 0.1 eV were 0.3 eV from measured ones on average, and anion vacancies' 0.5 eV."}}, "run_times": {"this_property": ["Our DFT code, r²SCAN single point, 2 runs (10 atoms): 6 s (30 k-points) and 16 s (135 k-points) on 4 vCPUs (AMD EPYC).", "Our DFT code, r²SCAN single point with band energies (10 atoms, 80 k-points, bands at 131 k-points): 10 s on 16 vCPUs (AMD EPYC).", "Our DFT code, r²SCAN single point with band energies, 2 runs (10 atoms, 80 k-points): 12 s (bands at 35 k-points) and 12 s (bands at 30 k-points) on 4 vCPUs (AMD EPYC).", "Our DFT code, HSE06 single point with band energies (10 atoms, 48 k-points, bands at 5 k-points): 2.3 min on 16 vCPUs (AMD EPYC).", "Our DFT code, r²SCAN single point with band energies (10 atoms, 4×4×4 k-mesh, bands at 4 k-points): 12 s on 4 vCPUs (AMD EPYC).", "Our DFT code, r²SCAN DFPT Γ-point phonons, permittivity and Born charges with their ground state (10 atoms, 80 k-points, 7×7×7 k-mesh for the density and further k-points of its own for the field's response): 2.3 min on 16 vCPUs (AMD EPYC).", "pydefect, finite-size charge corrections, 17 runs: 2 to 3 s each on 4 vCPUs (AMD EPYC), summing to 37 s.", "Its runs, timed or not, include those on the perfect crystal, and the semilocal search for the defect's structures."]}}